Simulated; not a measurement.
{"formula": "La3ScIn2", "space_group": "Cmmm", "property": "a calculation that gave no result", "of": {"calculation": "magnetocrystalline anisotropy", "settings": {"functional": "r2SCAN", "self-consistent": false}}, "method": {"name": "magnetocrystalline anisotropy, for the crystal as relaxed in r²SCAN", "program": "dft"}, "caution": "The crystal's structure or ground state is in some doubt; see the notes after the results.", "structure": {"cell": {"a": 5.04, "b": 15.984, "c": 4.58}, "sites": [["La", "2a", 0, 0, 0], ["La", "4i", 0, 0.3199, 0], ["Sc", "2c", 0.5, 0, 0.5], ["In", "4j", 0, 0.1462, 0.5]], "relaxed_in": "r²SCAN", "starting_structure": "a calculated one from the Alexandria database"}, "ground_state": {"method": "r²SCAN", "program": "dft", "energy_above_hull_meV_per_atom": 71, "magnetic_order": "antiferromagnetic"}, "notes_on_the_results": {"notes": ["The anisotropy is not settled, since the spins' response to spin–orbit coupling could not be solved.", "The remaining notes are on the crystal's structure and ground state.", "DFT often gives a metal weak moments that the real one lacks, so this one's may not be real."]}, "run_times": {"this_calculation": ["r²SCAN single point with force-theorem magnetic anisotropy, stopped by an error (12 atoms, 108 k-points, spin-polarised): 63 s on 16 vCPUs (AMD EPYC)."]}}